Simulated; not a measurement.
{"formula": "Mg6ZnCoO8", "space_group": "P4/mmm", "property": "band gap", "method": {"name": "HSE06, without phonons or spin–orbit coupling", "program": "dft", "known_error": "In our tests on 44 magnetic insulators of 3d metals, HSE06 missed the measured gap, mostly an edge of absorption, by 0.7 eV on average, and was usually too wide."}, "notes": ["Excitations within a partly filled d shell can absorb light far below this gap.", "The remaining notes are on the crystal's structure and ground state.", "r²SCAN+U can choose the wrong magnetic order, or give one to a crystal that really has none."], "structure": {"cell": {"a": 4.223, "c": 8.436}, "sites": [["Mg", "1a", 0, 0, 0], ["Mg", "1c", 0.5, 0.5, 0], ["Mg", "4i", 0, 0.5, 0.2506], ["Zn", "1b", 0, 0, 0.5], ["Co", "1d", 0.5, 0.5, 0.5], ["O", "2e", 0, 0.5, 0.5], ["O", "2f", 0, 0.5, 0], ["O", "2g", 0, 0, 0.2477], ["O", "2h", 0.5, 0.5, 0.2476]], "relaxed_in": "r²SCAN+U (U = 2.3 eV on Co)", "starting_structure": "a calculated one from the Alexandria database"}, "values": {"band_gap_eV": 4.44, "gap_type": null, "least_direct_gap_eV": null, "sizes_of_the_largest_moments_within_atomic_spheres_μB": {"Co": 2.6}}, "ground_state": {"method": "r²SCAN+U", "program": "dft", "energy_above_hull_meV_per_atom": 14, "band_gap_eV": 3.42, "magnetic_order": "antiferromagnetic"}, "notes_on_the_results": {"notes": ["Whether the gap is direct is left open, since the calculated cell, of 32 atoms, is nearly 16 copies of a smaller one, whose bands it folds together."]}, "run_times": {"this_property": ["HSE06 single point with band energies (32 atoms, 24 k-points, bands at 5 k-points, spin-polarised): 95 s on 16 vCPUs (AMD EPYC)."]}}